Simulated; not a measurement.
{"formula": "C12H14O4S", "space_group": "P2_1", "property": "orbital make-up of the electronic states", "method": {"name": "r²SCAN+rVV10, with Löwdin's projections of the states", "program": "our DFT code", "known_error": "In our tests on 61 crystals, our DFT code and VASP agreed within 0.05 eV on a centre and 1 point on a share nine times in ten, but another choice of orbitals often changes a share by 10 to 60% of itself, and typically moves a centre by 0.1 eV, or by 0.3 for an early metal's d and 0.7 for a metal's p."}, "notes": ["Our DFT code projects the states on free atoms' orbitals, made orthogonal by Löwdin's method, and our own script averages over energy, so counts and shares are approximate.", "A shell's centre is the mean energy of the middle 80% of its filled states, over all its element's atoms, and its marks are the means around their 10% and 90% points. Its count includes its share of the bonds, so a formally empty shell has one too.", "What a shell has below the lowest energy that is counted, as in the 2s bands of N, O and F, is left out, so its count can be short.", "Energies are from the valence-band top, and states are counted down to −12 eV. A shell may have gaps between its marks, so its centre is a mean and needn't be a level. Weight in a distant band can pull a mark far out, and the centre too.", "The shares of the highest filled and the lowest empty state are means over any states that are degenerate with them. Those within 0.3 eV can differ, since a flatter band nearby can outweigh that state.", "The rest of the states lies in shells that aren't named, such as most elements' outer s, or in no orbital, as between the atoms.", "The remaining notes are on the crystal's structure and ground state.", "In a crystal of molecules, the gap in r²SCAN+rVV10 was typically 35 to 45% narrower than by G₀W₀ in our tests."], "values": {"filled_shells": {"C 2p": {"electrons_per_atom": 2.8, "centre_eV": -4.29, "lower_mark_eV": -8.5, "upper_mark_eV": -0.7}, "H 1s": {"electrons_per_atom": 0.7, "centre_eV": -4.89, "lower_mark_eV": -9.0, "upper_mark_eV": -2.1}, "O 2p": {"electrons_per_atom": 4.6, "centre_eV": -3.35, "lower_mark_eV": -7.1, "upper_mark_eV": -1.1}, "S 3p": {"electrons_per_atom": 1.7, "centre_eV": -6.2, "lower_mark_eV": -9.0, "upper_mark_eV": -4.0}}, "shares_within_0.3_eV_of_the_valence_band_top_percent": {"C 2p": 96, "O 2p": 2, "H 1s": 1, "the rest": 1}, "shares_within_0.3_eV_of_the_conduction_band_bottom_percent": {"C 2p": 50, "O 2p": 30, "S 3p": 7, "H 1s": 4, "the rest": 9}, "shares_of_the_highest_filled_state_percent": {"C 2p": 95, "O 2p": 3, "H 1s": 1, "the rest": 1}, "shares_of_the_lowest_empty_state_percent": {"C 2p": 48, "O 2p": 31, "S 3p": 6, "H 1s": 4, "the rest": 10}}, "structure": {"cell": {"a": 6.564, "b": 9.833, "c": 9.473, "beta": 109.78}, "sites": [["C", "2a", 0.0067, -0.0012, 0.2672], ["C", "2a", 0.0163, 1, 0.6925], ["C", "2a", 0.0165, 0.8687, 0.3273], ["C", "2a", 0.1234, 0.519, 0.1108], ["C", "2a", 0.1763, 0.0894, 0.3329], ["C", "2a", 0.144, 0.6123, 0.9901], ["C", "2a", 0.1916, 0.5388, 0.8619], ["C", "2a", 0.1942, 0.8282, 0.4484], ["C", "2a", 0.3532, 0.0492, 0.4552], ["C", "2a", 0.3496, 0.6273, 0.8129], ["C", "2a", 0.3637, 0.9181, 0.5126], ["C", "2a", 0.4751, 0.1722, 0.0441], ["H", "2a", 0.0058, 0.6812, 0.9524], ["H", "2a", 0.1165, 0.2988, 0.7216], ["H", "2a", 0.104, 0.9072, 0.7381], ["H", "2a", 0.1115, 0.0634, 0.6444], ["H", "2a", 0.1407, 0.475, 0.3902], ["H", "2a", 0.1714, 0.1922, 0.2895], ["H", "2a", 0.199, 0.7261, 0.4925], ["H", "2a", 0.2796, 0.4462, 0.9106], ["H", "2a", 0.2659, 0.7151, 0.7482], ["H", "2a", 0.375, 0.0867, -0.0126], ["H", "2a", 0.376, 0.2571, 0.0568], ["H", "2a", 0.4185, 0.5678, 0.7427], ["H", "2a", 0.4807, 0.1215, 0.5082], ["H", "2a", 0.501, 0.8877, 0.609], ["O", "2a", 0.0115, 0.5786, 0.1868], ["O", "2a", 0.2029, 0.4066, 0.1381], ["O", "2a", 0.3014, 0.865, 0.0317], ["O", "2a", 0.4901, 0.6962, 0.2285], ["S", "2a", 0.3771, 0.7273, 0.0726]], "relaxed_in": "r²SCAN+rVV10", "starting_structure": "a measured one from the Crystallography Open Database"}, "ground_state": {"method": "r²SCAN+rVV10", "program": "our DFT code", "energy_above_hull_meV_per_atom": 191, "magnetic_order": "none"}, "notes_on_the_results": {"notes": ["The remaining notes are on the crystal's structure and ground state.", "Its volume ends 6% smaller than in the measured structure from which it began. The calculation leaves out thermal and zero-point expansion."]}, "run_times": {"this_property": ["Our DFT code, r²SCAN+rVV10 single point with density of states (62 atoms, 36 k-points, 378-point k-mesh for the density of states): 1.7 min on 16 vCPUs (AMD EPYC)."]}}